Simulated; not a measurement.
{"material": "amorphous Ge₂₉Sb₁₂Se₃₇S₂₂", "nominal_atomic_percent": {"Ge": 29.0, "S": 22.0, "Sb": 12.0, "Se": 37.0}, "how_its_cells_were_made": "A learned potential (a NEP) cooled 6 melts of about 100 atoms (starting temperature 1200 K) at 0.7 K/ps, under 0.3 GPa, and another, PET-MAD, annealed them. VASP, in r²SCAN+rVV10 without spin, then relaxed each glass's atoms and volume at 0 K. The melts were cooled under a load, which was chosen to bring six trial glasses near their measured densities. So fast a quench leaves more disorder than a real glass has, and the composition may really crystallise or unmix.", "cell": "Number 3 of 6. One cell's values scatter about the glass's.", "atoms_in_the_cell": {"Ge": 29, "S": 22, "Sb": 12, "Se": 37}, "structure": {"method": "A learned potential's quench, last relaxed in r²SCAN+rVV10 by our DFT code.", "cubic_cell_side_angstrom": 13.993, "positions_angstrom": {"Ge": [[7.76, 3.25, 0.69], [13.69, 5.52, 0.52], [3.44, 6.09, 12.87], [10.32, 5.61, 5.57], [10.13, 11.46, 2.98], [7.04, 5.08, 5.33], [6.96, 5.53, 0.18], [0.2, 8.41, 4.52], [6.23, 10.79, 8.89], [0.75, 2.43, 2.12], [5.02, 0.9, 1.67], [13.67, 1.15, 6.45], [8.22, 2.73, 10.81], [11.16, 3.94, 12.14], [0.61, 8.85, 11.48], [10.51, 0.68, 4.51], [3.09, 3.79, 0.37], [1.48, 5.54, 3.11], [4.79, 7.9, 7.28], [12.88, 12.28, 4.78], [2.6, 1.28, 7.41], [4.98, 3.2, 11.49], [13.1, 5.99, 9.9], [10.79, 2.9, 7.73], [11.17, 7.88, 4.96], [1.32, 11.54, 0.09], [11.36, 9.17, 9.74], [7.44, 12.45, 2.97], [2.58, 6.38, 9.59]], "S": [[0.14, 9.56, 13.53], [13.62, 6.89, 11.86], [8.42, 7.23, 0.05], [3.49, 0.14, 3.13], [12.8, 0.95, 4.34], [8.59, 10.66, 0.1], [13.52, 4.45, 2.77], [10.41, 12.49, 5.14], [13.9, 0.58, 11.88], [11.5, 12.28, 12.79], [10.48, 8.82, 11.79], [2.63, 4.71, 11.05], [1.44, 10.09, 3.79], [10.85, 1.98, 13.13], [6.48, 3.19, 9.39], [4.16, 5.88, 8.1], [12.16, 0.89, 7.95], [3.6, 1.54, 0.04], [2.83, 3.73, 2.76], [0.7, 6.31, 8.4], [10.2, 10.44, 8.42], [6.87, 0.04, 4.54]], "Sb": [[5.05, 13.69, 10.47], [6.82, 0.86, 8.39], [8.47, 8.91, 7.01], [0.98, 13.09, 10.34], [7.01, 8.53, 1.65], [13.29, 13.44, 0.02], [4.0, 10.95, 1.41], [3.37, 8.69, 3.22], [10.37, 2.96, 1.39], [11.17, 10.13, 13.82], [7.63, 9.52, 12.17], [4.7, 13.16, 5.08]], "Se": [[9.84, 0.45, 2.25], [1.36, 13.41, 6.56], [4.72, 1.65, 6.51], [5.62, 6.25, 1.99], [3.24, 9.47, 6.84], [11.17, 6.93, 8.94], [1.85, 7.24, 1.53], [7.06, 1.92, 12.77], [6.46, 13.25, 0.81], [1.13, 3.01, 6.72], [0.74, 3.31, 13.7], [11.24, 5.45, 13.94], [4.15, 11.9, 8.76], [9.2, 4.82, 11.1], [12.51, 7.7, 2.98], [8.94, 5.38, 3.63], [9.32, 9.29, 4.41], [7.38, 11.78, 10.74], [2.52, 11.83, 11.99], [13.57, 10.08, 9.74], [9.21, 0.89, 9.89], [6.25, 2.78, 2.47], [12.69, 11.57, 2.51], [5.81, 5.59, 12.03], [12.22, 4.39, 6.15], [2.9, 8.45, 10.8], [6.28, 7.58, 5.45], [9.28, 2.08, 5.84], [5.6, 10.8, 3.61], [12.77, 9.18, 6.23], [8.66, 5.41, 7.25], [2.8, 1.16, 9.83], [1.6, 6.55, 5.22], [7.27, 11.22, 6.83], [5.29, 9.23, 13.71], [6.26, 8.45, 9.22], [12.85, 3.7, 10.49]]}}, "density": {"method": "The volume that VASP's r²SCAN+rVV10 gave after the learned potential's quench.", "known_error": "It was about 4% under the measured density in 32 chalcogenide glasses and films.", "g_per_cm3": 4.36}, "thermal_conductivity": {"method": "Calculated by the harmonic theory of Allen and Feldman, in r²SCAN+rVV10 without spin, by our plane-wave PAW DFT code. That relaxed the cell's atoms again at its volume, to 0.003 eV/Å, and found its force constants by perturbation theory, at 300 eV and Γ. They were interpolated to 4×4×4 wavevectors, with the long-ranged forces of the Born charges. A mode's diffusivity sums its couplings to the others by the heat flux, and we gave that sum's delta function a Gaussian's standard deviation of 0.44 meV, which is four spacings of the lower half of the modes. The modes have Bose–Einstein statistics, and the structure is frozen at every temperature. Anharmonicity, the long free paths of sound waves, any electrons' heat and a film's interfaces are left out.", "known_error": "It usually reads low, and it failed its check on changes. For about 35 chalcogenide glasses and films at room temperature, it gave a median of about 0.75 of the measured value, and 0.6 to 1.15 for eight in ten. Most bulk selenides read about 0.7, as did Ge₂Sb₂Te₅, the best-measured film, while one laboratory's films and two Te-rich glasses mostly read high. It followed the changes among bulk Ge–Ga–Se glasses, but among like tellurides it did worse than assuming none. Other temperatures are unchecked, and many such glasses soften or crystallise below 600 K.", "at_300_k_w_per_m_k": 0.179, "along_x_y_and_z_at_300_k_w_per_m_k": [0.213, 0.171, 0.153], "by_temperature_w_per_m_k": {"100 K": 0.159, "150 K": 0.17, "200 K": 0.175, "250 K": 0.178, "300 K": 0.179, "400 K": 0.181, "500 K": 0.182, "600 K": 0.182}}, "dielectric_response": {"method": "Perturbation theory in r²SCAN+rVV10 by our DFT code, on one shifted k-point, with the ions' part from the harmonic modes at Γ. One soft mode can dominate that part in a cell.", "known_error": "These weren't checked against measurements, and defect levels in a quenched cell's gap can inflate them. In 99 chalcogenide cells the electronic constant was a median 6% above that of a method in VASP, and the static one 9%.", "electronic_dielectric_constant": 8.8, "static_dielectric_constant": 21.9, "mean_born_charges_e": {"Ge": 2.44, "S": -1.89, "Sb": 2.99, "Se": -1.76}}, "run_times": ["r²SCAN+rVV10 relaxation, perturbation theory with a field and Allen–Feldman sums in our DFT code (100 atoms): 886 s on 16 vCPUs (AMD EPYC)."]}